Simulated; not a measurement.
{"formula": "Li4Mg2HgTl", "space_group": "P-4m2", "property": "orbital make-up of the electronic states", "method": {"name": "r²SCAN, with Löwdin's projections of the states", "program": "our DFT code", "known_error": "In our tests on 61 crystals, our DFT code and VASP agreed within 0.05 eV on a centre and 1 point on a share nine times in ten, but another choice of orbitals often changes a share by 10 to 60% of itself, and typically moves a centre by 0.1 eV, or by 0.3 for an early metal's d and 0.7 for a metal's p."}, "notes": ["Our DFT code projects the states on free atoms' orbitals, made orthogonal by Löwdin's method, and our own script averages over energy, so counts and shares are approximate.", "A shell's centre is the mean energy of the middle 80% of its filled states, over all its element's atoms, and its marks are the means around their 10% and 90% points. Its count includes its share of the bonds, so a formally empty shell has one too.", "Energies are from the Fermi level, and states are counted down to −17 eV. A shell may have gaps between its marks, so its centre is a mean and needn't be a level. Weight in a distant band can pull a mark far out, and the centre too.", "Densities of states are of both spins, and are converged to about 5%, except beside narrow peaks and in dips. Those at the Fermi level are averaged over about 0.1 eV, so beside a steep edge they take in its tail.", "These states are calculated without spin–orbit coupling, which would split Hg 5d and Tl 6p."], "caution": "Some of these results are doubtful; see the notes after them.", "values": {"filled_shells": {"Hg 5d": {"electrons_per_atom": 9.9, "centre_eV": -7.64, "lower_mark_eV": -7.8, "upper_mark_eV": -7.5}, "Tl 6s": {"electrons_per_atom": 1.7, "centre_eV": -6.75, "lower_mark_eV": -7.9, "upper_mark_eV": -2.5}, "Tl 6p": {"electrons_per_atom": 3.6, "centre_eV": -1.74, "lower_mark_eV": -3.2, "upper_mark_eV": -0.4}}, "states_at_the_fermi_level_per_eV_per_atom": 0.29, "mean_states_per_eV_per_atom_in_ranges_from_the_fermi_level": {"−1.5 to 0 eV": 0.36, "−0.3 to 0 eV": 0.33, "0 to 0.3 eV": 0.29, "0 to 1.5 eV": 0.22}, "shares_at_the_fermi_level_percent": {"Tl 6p": 36, "Tl 6s": 2, "the rest": 62}, "states_at_the_fermi_level_per_eV_per_atom_of_its_element": {"Hg 5d": 0.007, "Tl 6s": 0.04, "Tl 6p": 0.84}}, "structure": {"cell": {"a": 4.767, "c": 6.656}, "sites": [["Li", "1a", 0, 0, 0], ["Li", "1c", 0.5, 0.5, 0.5], ["Li", "2g", 0, 0.5, 0.2455], ["Mg", "2g", 0, 0.5, 0.7577], ["Hg", "1b", 0.5, 0.5, 0], ["Tl", "1d", 0, 0, 0.5]], "relaxed_in": "r²SCAN", "starting_structure": "a calculated one from the Open Quantum Materials Database"}, "ground_state": {"method": "r²SCAN", "program": "our DFT code", "energy_above_hull_meV_per_atom": 6, "magnetic_order": "none"}, "notes_on_the_results": {"notes": ["Within 1.5 eV of the Fermi level the density of states, per eV and atom and averaged over about 0.1 eV, is highest (0.41) at −0.90 eV. It stays above half of that from −2.18 to +0.93 eV, which reaches beyond those 1.5 eV. Within 1.5 eV of the Fermi level it is lowest (0.14) at the upper end of that range.", "The rest of the states lies in shells that aren't named, such as most elements' outer s, or in no orbital, as between the atoms. At the Fermi level it is so large that the named shells are a poor description. Most metals' empty p shells aren't projected on, so their neighbours' counts and shares take in part of that weight."]}, "run_times": {"this_property": ["Our DFT code, r²SCAN single point with density of states (8 atoms, 384 k-points, 1,960-point k-mesh for the density of states): 25 s on 16 vCPUs (Intel Xeon)."]}}